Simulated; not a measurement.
{"formula": "AgTe", "space_group": "Pnma", "property": "relaxed structure and ground state", "method": {"name": "vdW-DF3-opt2", "program": "VASP 6.6.1", "in_general": "The crystal is relaxed with density functional theory in VASP, a plane-wave PAW code, using vdW-DF3-opt2, a nonlocal van der Waals functional, with spin. DFT starts from a learned potential's guess (PET-MAD or PET-OMat) where that lies near the starting structure, and from the starting structure too where the guess goes far. A few collinear magnetic orders are tried wherever a moment survives, and the relaxation keeps the starting symmetry unless such an order lowers it. All this is at 0 K, for perfectly ordered crystals, without zero-point energy, spin–orbit coupling or a Hubbard U. VASP gives the energies, forces and stresses, and our own optimiser moves the atoms and the cell, with the stress corrected for the finite cutoff.", "caveats": ["Spin–orbit coupling, which is left out, may narrow or close this gap. In our tests on 257 tellurides, pooled over methods from PBE and r²SCAN to hybrids and G₀W₀, it took 0.2 eV off the gap in the median, and up to 0.6."]}, "structure": {"cell": {"a": 19.91, "b": 8.936, "c": 4.645}, "sites": [["Ag", "4c", 0.0584, 0.25, 0.2301], ["Ag", "4c", 0.344, 0.25, 0.2202], ["Ag", "8d", 0.0671, -0.0024, 0.6201], ["Te", "4c", 0.242, 0.25, 0.8008], ["Te", "4c", 0.4742, 0.25, 0.7816], ["Te", "8d", 0.1586, 0.0241, 0.0739]], "relaxed_in": "vdW-DF3-opt2", "starting_structure": "a measured one from the Crystallography Open Database", "before_relaxation": {"space_group": "Pnma", "cell": {"a": 20.1, "b": 8.882, "c": 4.614}, "sites": [["Ag", "4c", 0.0513, 0.25, 0.1669], ["Ag", "4c", 0.3442, 0.25, 0.2433], ["Ag", "8d", 0.0656, 0.0201, 0.6499], ["Te", "4c", 0.2368, 0.25, 0.851], ["Te", "4c", 0.4664, 0.25, 0.8417], ["Te", "8d", 0.1578, 0.0228, 0.0999]]}}, "values": {"volume_Å3_per_atom": 25.83, "density_g_per_cm3": 7.57, "formation_energy_eV_per_atom": -0.008, "band_gap_eV": 0.34, "least_direct_gap_eV": 0.38, "magnetic_order": "none"}, "measured": ["Measured at an unlisted temperature: a = 20.100 Å, b = 8.882 Å and c = 4.614 Å (Bindi et al., American Mineralogist 89, 1043, 2004; COD 9003495). The relaxed volume is 0.3% larger. In the measured cell, the relaxed fractional coordinates put the farthest atom 0.33 Å from its measured place. One Ag atom's 2 nearest Ag in the measured crystal lie at a mean of 3.04 Å, and in the relaxed one the same atoms lie at a mean of 2.87 Å. Either the calculation or the measurement may be at fault, since published coordinates are often much less sure than the cell."], "notes_on_the_results": {"notes": ["Relaxed AgTe: space group Pnma, 32 atoms in the primitive cell, 25.83 Å³ per atom, 7.57 g/cm³", "Neighbours: Ag1 has 4 Te (1 at 2.82, 1 at 2.91 and 2 at 2.93 Å) and 6 Ag (2 at 2.90, 2 at 3.41 and 2 at 3.63 Å). Ag2 has 6 Te at 2.81 to 3.68 Å and 2 Ag at 2.87 Å [2 more Te at 3.88 Å]. Ag3 has 4 Te at 2.80 to 3.13 Å and 5 Ag (3 at 2.87 to 2.90 and 2 at 3.41 to 3.63 Å). Te1 has 2 Ag at 2.81 and 3.38 Å and 4 Te (2 at 2.90 and 2 at 3.32 Å). Te2 has 8 Ag at 2.82 to 3.68 Å. Te3 has 4 Ag at 2.80 to 3.13 Å and 2 Te at 2.90 and 3.32 Å.", "Formation energy: −0.008 eV per atom, from fcc Ag (space group Fm-3m) and trigonal Te (space group P3_121).", "Magnetism: no moments survive from a start with parallel spins.", "Band gap (vdW-DF3-opt2): 0.34 eV, indirect, from a point near k = (0, 0, 0.11) to the zone-boundary point k = (0, 0.5, 0.5). The least direct gap is 0.38 eV, at Γ. Spin–orbit coupling, which is left out, may narrow or close this gap. In our tests on 257 tellurides, pooled over methods from PBE and r²SCAN to hybrids and G₀W₀, it took 0.2 eV off the gap in the median, and up to 0.6. Here k is in the reciprocal axes of the conventional cell."]}, "run_times": {"this_calculation": ["The learned potential PET-MAD, first guess at the structure, which DFT may not use (32 atoms): 17 s on 4 vCPUs (Intel Xeon).", "VASP, vdW-DF3-opt2 single point, 3 runs (32 atoms): from 4.3 min (8 k-points, spin-polarised, light settings) to 9.4 min (48 k-points) on 32 vCPUs (Intel Xeon), summing to 20 min.", "The learned potential PET-OMat, finite-difference Hessian to precondition DFT's relaxation (32 atoms): 9 s on 4 vCPUs (Intel Xeon).", "VASP, vdW-DF3-opt2 relaxation (32 atoms, 12 k-points, 9 steps): 29 min on 32 vCPUs (Intel Xeon).", "VASP, vdW-DF3-opt2 single point with band energies (32 atoms, 30 k-points, bands at 87 k-points): 27 min on 32 vCPUs (AMD EPYC).", "Together these used 40 vCPU-hours."]}}